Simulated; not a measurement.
{"formula": "LaAgTa2O7", "space_group": "I-4m2", "property": "elastic stiffness", "method": {"name": "r²SCAN, from the stresses under strains of about 1% with the atoms relaxed, at 0 K", "program": "dft", "known_error": "In our tests of r²SCAN on semiconductors and insulators without moments, the bulk modulus was typically 6% from the measured one (167 crystals), and the shear modulus 4%, mostly too high (57)."}, "notes": ["The constants are the independent ones, in Voigt's notation, with x along a and y in the plane of a and b.", "The first three moduli are a polycrystal's, as Hill's means of Reuss's and Voigt's bounds, and they give the sound speeds and the Debye temperature. The hydrostatic bulk modulus is a single crystal's, in the limit of zero pressure. The minimum conductivity is Cahill's estimate of what vibrations alone would carry in the same solid fully disordered, at high temperature, and isn't the crystal's.", "An elastically stable crystal can still have unstable vibrations.", "The values leave out spin–orbit coupling.", "The remaining notes are on the crystal's structure and ground state.", "r²SCAN puts Cu's and Ag's filled d levels too high, so such a compound's gap is typically 0.8 to 1.5 eV too narrow, and can close.", "With spin–orbit coupling a gap in r²SCAN is usually too narrow, so it needn't be nearer the real one than the gap without."], "caution": "Some of these results are doubtful; see the notes after them.", "structure": {"cell": {"a": 3.886, "c": 21.496}, "sites": [["Ag", "2a", 0, 0, 0], ["La", "2c", 0, 0.5, 0.25], ["Ta", "4f", 0, 0.5, 0.6446], ["O", "2d", 0, 0.5, 0.75], ["O", "4e", 0, 0, 0.1637], ["O", "4e", 0, 0, 0.3352], ["O", "4f", 0, 0.5, 0.5613]], "relaxed_in": "r²SCAN", "starting_structure": "a calculated one from the Materials Project"}, "values": {"bulk_modulus_GPa": 113, "shear_modulus_GPa": 33.7, "young_modulus_GPa": 91.9, "poisson_ratio": 0.36, "elastically_stable": true, "elastic_constants_GPa": {"C11": 291, "C12": 33.9, "C13": 76.1, "C33": 122, "C44": 7.9, "C66": 65.8}, "density_g_per_cm3": 7.37, "hydrostatic_bulk_modulus_GPa": 106, "bulk_modulus_bounds_GPa": [106, 119], "shear_modulus_bounds_GPa": [16.6, 50.8], "universal_anisotropy_index": 10, "bulk_over_shear_modulus": 3.35, "young_moduli_along_x_y_z_GPa": [242, 242, 86.0], "linear_compressibilities_along_x_y_z_per_TPa": [1.63, 1.63, 6.17], "longitudinal_sound_speed_km_per_s": 4.62, "transverse_sound_speed_km_per_s": 2.14, "mean_sound_speed_km_per_s": 2.41, "debye_temperature_K": 292, "minimum_lattice_thermal_conductivity_W_per_m_K": 0.82}, "ground_state": {"method": "r²SCAN", "program": "dft", "energy_above_hull_meV_per_atom": 57, "magnetic_order": "none"}, "notes_on_the_results": {"notes": ["The crystal is so anisotropic that its polycrystal's shear modulus, and what follows from that, is only a rough guide."]}, "run_times": {"this_property": ["r²SCAN relaxation in a fixed cell for the elastic constants, 2 runs (11 atoms, 128 k-points, 6 steps): 18 to 19 s each on 16 vCPUs (AMD EPYC).", "r²SCAN relaxation in a fixed cell for the elastic constants, 3 runs (11 atoms, 128 k-points, 5 steps): 23 to 44 s each on 4 vCPUs (AMD EPYC), summing to 1.9 min.", "Together these used 17 vCPU-minutes."]}}